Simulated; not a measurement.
{"formula": "V6SnSb", "space_group": "Amm2", "property": "relaxed structure and formation energy", "method": {"name": "r²SCAN", "program": "dft", "known_error": "On magnetic metals in our tests, it missed measured formation enthalpies by 0.08 eV per atom and volumes by 2% on average. Its competing phases and elements may have used any of our builds. Put on one zero, their energies agreed within 0.13 meV per atom in nine of ten, but about one magnetic run in fifty ended in another state."}, "notes": ["A learned potential took the relaxation's first steps, and DFT finished it. No distortion of lower symmetry was looked for, except any that an order of spins or orbitals brings, so the crystal may be unstable against one.", "The values with spin–orbit coupling rest on a further run, with no atom moved and the spins started along c. All the others leave it out.", "The hull is built from a list of measured and predicted phases of these elements, in the same method. Most of those were relaxed by a learned potential and then loosely by DFT, which in a few left the potential's cell as it was.", "In our tests the cohesive energies of 22 transition metals missed by 0.4 eV per atom on average, and a compound carries its elements' errors in proportion.", "The states at the Fermi level are averaged over about 0.1 eV.", "A label such as V1 counts that element's sites, in the structure's order.", "The formation energy is relative to bcc V, grey Sn and rhombohedral Sb.", "r²SCAN puts grey tin, the reference for Sn, about 0.1 eV per atom too far below white tin, the metal (against the real difference in Mehl et al., arXiv:2010.07168). So a metal's formation energy can be about 0.1 eV too high for each Sn atom, as our fit to measured intermetallics also finds, with a wide scatter. That changes its energy above the hull only where elemental Sn is a competing phase.", "r²SCAN can give a metal moments that are too large, or that the real one lacks, and can choose the wrong order."], "values": {"formation_energy_eV_per_atom": -0.139, "energy_above_hull_meV_per_atom": 74, "cohesive_energy_eV_per_atom": 4.37, "band_gap_eV": 0.0, "states_at_fermi_level_per_eV_per_atom": 0.65, "unenhanced_sommerfeld_coefficient_mJ_per_K2_per_mol_of_atoms": 1.53, "density_g_per_cm3": 7.3, "volume_Å3_per_atom": 15.52, "magnetic_order": "ferrimagnetic", "kind_of_order_is_decided_in_this_method": true, "net_moment_μB_per_formula_unit": 0.26, "formation_energy_with_spin_orbit_eV_per_atom": -0.138, "band_gap_with_spin_orbit_eV": 0.0, "states_at_fermi_level_with_spin_orbit_per_eV_per_atom": 0.65, "dimensions_of_bonding": 3, "is_polar": true, "nearest_neighbours_Å": {"V–V": 2.41, "V–Sb": 2.76, "V–Sn": 2.76}, "neighbours": {"V1": "8 V (2 at 2.61, 4 at 2.73 and 2 at 3.05 Å), 2 Sn at 2.76 Å and 2 Sb at 2.83 Å [anticuboctahedron]", "V2": "8 V (2 at 2.61, 4 at 2.72 and 2 at 3.05 Å), 2 Sb at 2.76 Å and 2 Sn at 2.84 Å [anticuboctahedron]", "V3": "8 V at 2.41 to 3.12 Å, 2 Sn at 2.83 and 2.84 Å and 2 Sb at 2.92 Å [anticuboctahedron]", "V4": "8 V at 2.42 to 3.11 Å, 2 Sb at 2.83 and 2.84 Å and 2 Sn at 2.91 Å [anticuboctahedron]", "Sn": "12 V at 2.76 to 2.91 Å [anticuboctahedron]", "Sb": "12 V at 2.76 to 2.92 Å [anticuboctahedron]"}, "shortest_distances_of_other_pairs_Å": {"Sn–Sb": 3.94}, "lowest_mixture_of_other_formulas": [{"formula": "V3Sb", "space_group": "Pm-3n", "share_of_atoms": 0.5, "formation_energy_eV_per_atom": -0.278, "structure_is_from": "the Materials Project"}, {"formula": "V3Sn", "space_group": "Pm-3n", "share_of_atoms": 0.5, "formation_energy_eV_per_atom": -0.147, "structure_is_from": "the Materials Project"}], "energy_above_that_mixture_meV_per_atom": 74}, "structure": {"cell": {"a": 4.558, "b": 5.526, "c": 9.859}, "sites": [["V", "2a", 0, 0, 0], ["V", "2b", 0.5, 0, 0.3239], ["V", "4d", 0, 0.2178, 0.2345], ["V", "4e", 0.5, 0.2187, 0.0898], ["Sn", "2a", 0, 0, 0.4955], ["Sb", "2b", 0.5, 0, 0.8293]], "relaxed_in": "r²SCAN", "before_relaxation": {"source": "a calculated one from the Alexandria database", "space_group": "Amm2", "cell": {"a": 4.531, "b": 5.532, "c": 9.897}, "sites": [["V", "2a", 0, 0, 0], ["V", "2b", 0.5, 0, 0.3227], ["V", "4d", 0, 0.2178, 0.2326], ["V", "4e", 0.5, 0.2194, 0.0888], ["Sn", "2a", 0, 0, 0.4944], ["Sb", "2b", 0.5, 0, 0.8277]]}}, "notes_on_the_results": {"notes": ["Another structure of this formula, one from OQMD in space group Pm-3, lies 58 meV per atom below the crystal. That structure has a formation energy of −0.197 eV per atom and 14.9 Å³ per atom, and is listed with 8 atoms in its primitive cell. On its own mesh of k-points, that structure's gap is zero in r²SCAN."]}, "run_times": {"relaxation_and_ground_state": ["The learned potential PET-OMat, first guess at the structure, which DFT may not use (8 atoms): 14 s on 4 vCPUs (AMD EPYC).", "r²SCAN single point, 4 runs (8 atoms, spin-polarised): from 91 s (80 k-points) to 7.9 min (360 k-points, light settings) on 4 vCPUs (Intel Xeon), summing to 17 min.", "r²SCAN relaxation, 4 runs (8 atoms): from 20 s (336 k-points, 8 steps) to 29 s (336 k-points, spin-polarised, 6 steps) on 16 vCPUs (Intel Xeon), summing to 1.7 min.", "r²SCAN single point, 7 runs (8 atoms, 360 k-points, light settings): from 14 s to 54 s (spin-polarised) on 4 vCPUs (Intel Xeon), summing to 4.7 min.", "r²SCAN single point, 29 runs (spin-polarised): from 10 s (16 atoms, 180 k-points, light settings) to 60 s (8 atoms, 360 k-points, light settings) on 16 vCPUs (Intel Xeon), summing to 12 min.", "r²SCAN single point with band energies (8 atoms, 720 k-points, bands at 312 k-points, spin-polarised): 26 s on 16 vCPUs (AMD EPYC).", "r²SCAN single point with density of states (8 atoms, 189 k-points, 1,512-point k-mesh for the density of states, spin-polarised): 20 s on 16 vCPUs (Intel Xeon).", "r²SCAN+SOC single point with density of states (8 atoms, 189 k-points, 1,512-point k-mesh for the density of states): 99 s on 16 vCPUs (Intel Xeon).", "Together these used 5.7 vCPU-hours."]}}